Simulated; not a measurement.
{"defect": "a vacancy of N", "place": "5.1 Å into the h-BN from interface 2, monolayer MoS₂ over h-BN", "stack": "h-BN on monolayer MoS₂", "series": ["the N vacancy in a stack of h-BN on monolayer MoS₂, by its depth at interface 1, monolayer MoS₂ under h-BN"], "model": "The clean cell has 330 atoms and is 11.4 × 19.8 Å in the plane. It repeats 6 Å of monolayer MoS₂ and 10 Å of h-BN, with no vacuum. The periodic stack alternates unstrained monolayer MoS₂ with three layers of h-BN, which are turned to fit its cell and compressed by about 0.3%. No bond crosses the van der Waals gaps. Its atoms and its period were relaxed in r²SCAN+rVV10, from one relative shift of the layers.", "method": "Plane-wave PAW DFT in our DFT code, with waves that fade out about a cutoff of 510 eV and end at 561, the one k-point (¼, ¼, ¼) and 0.01 eV of Gaussian smearing. The meta-GGA r²SCAN and the screened hybrid HSE06 each relaxed all the atoms, at a fixed lattice. In this stack r²SCAN has rVV10 and HSE06 has D3(BJ), and the others have no dispersion. In the model that corrects for periodic images, the sheet has its bulk crystal's permittivities over one layer's spacing, and a further 0.6 Å of vacuum, with smoothed edges, parts it from the insulator on each side. That width was fitted to the far atoms' potentials in 58 charged states of such stacks with glasses, and in five with h-BN. The learned potential PET-MAD, which knows no charge, relaxed 66 starts near this site and proposed 18 forms. Rough neutral single points, and then the relaxed states' orbitals, suggested which charges could be stable with the Fermi level between about -0.4 and 3.7 eV on HSE06's scale below. No charge past ±4 was tried, nor past ±2 in a cell that differs from the clean one only by an O atom or an added H. r²SCAN relaxed the likeliest forms, and some that were built by rule, with the charge +1 or 0. In each charge that it held, it also relaxed any new form among the lowest two that another learned potential found from those forms and 32 or more distortions. That search had two rounds, whose starts and forms are counted together, repeats included. The second had more and other distortions, and handed up to twice as many forms to r²SCAN. HSE06 relaxed the lowest of them and further starts, with the charge +1 or 0. Each charge's lowest state was then solved again, in every functional, with a free spin and a search for lower electronic states. A charge counts only if it stays at the defect. Its periodic images are removed by this study's own solution of Komsa and Pasquarello's model, with a Gaussian charge and a fitted dipole between layers of calculated permittivity, lined up at the far atoms. As a check, HSE06 relaxed each state again in a cell of twice the area, without that search. A layer's band edges are calculated apart, in the same functional on a k-mesh, and lined up by the potential at its inner atoms. They are the bulk material's, and lack a thin layer's confinement, though a monolayer's are those of the lone sheet. A crystal's have r²SCAN's shift from spin–orbit coupling, which nothing else has, and a glass's lie in the tails of its bands. No energy has vibrations or temperature.", "known_errors": "Against 10 measured levels of dangling bonds at Si and SiC under SiO₂, HSE06 was 0.58 eV off on average (28% of the gap). That failed our check, as it did no better between like cases than predicting no change. On Si its +1/0 levels were on average 0.31 eV too low (28%), and its 0/−1 levels 0.13 eV too high (12%). On SiC those of a C adatom over a second-layer C, which may not be the measured centre, were 2.01 eV too high (62%). Against 46 measured levels of main-group defects in bulk crystals, placed in the middle of such stacks' channels, HSE06 gave a value for 43, and was 0.13 eV off on average (7% of the gap). That missed our marks, but beat predicting no change between like cases. Against 24 measured levels of transition metals placed likewise, HSE06 was 0.18 eV off on average (13% of the gap). That passed our check. Against 9 measured levels in insulators, which are less surely assigned, HSE06 gave a value for 7, and was 0.54 eV off on average (8% of the insulator's calculated gap), mostly too low. That missed our marks, but beat predicting no change between like cases. Against 36 measured valence offsets at insulators, HSE06 was 0.73 eV off on average (36% of their size), mostly too low. That missed our marks, but beat predicting no change between like cases. HSE06's isotropic hyperfine couplings were a median of 22% from 9 measured ones. That missed our marks, but beat predicting no change between like cases. A 4×4 k-mesh moved r²SCAN's formation energies of seven defects by up to 0.03 eV (about 1%) in a stack on Si that is 12 Å wide, and a Si vacancy's by 0.18 eV (about 5%) in one of 11 Å. The search for forms had one round unless the method says two, and it can miss a lower one, above all in a glass. After one round, a harder search put some charge over 0.1 eV lower in r²SCAN in 18 of 70 random defects, by 0.55 eV on average (19% of those formation energies) and up to 1.3. After two, a third round did so in 8 of 50 others, by 0.47 eV on average (23% of those formation energies) and up to 1.0. A state with fewer than two unpaired electrons had our DFT code's light search for lower electronic states, and its standard one lowered none of 180 such states. In 139 defects, VASP's r²SCAN levels on the same structures differed by 0.02 eV on average (0.8% of the first layer's HSE06 gap).", "notes": ["In HSE06's charge +1 the whole sheet has slid along the film, as only so small a cell allows. That is in its energy.", "In HSE06's charge +1 the atoms that have moved or rebonded reach nearly or right across the cell, so that form may need its own periodic images. ", "None of the other charges that were tried gave HSE06 a deep level in that range. This cell can't show a shallow level.", "The defect may have further levels in its own layer's wider gap, since a charge whose orbital lies in the bands of monolayer MoS₂ can't be kept on it here."], "conventions": "Edges, levels and orbitals count from each functional's own valence edge of monolayer MoS₂, where that layer comes nearest to the defect. A formation energy has the Fermi level there, and exchanges atoms with N₂ molecules. Atoms keep their numbers in the clean stack. The near atoms' places count from the defect's centre, with z across the layers. Each is at its periodic image nearest that, so a bond may cross the cell's edge. An IAO charge is an atom's charge in our DFT code's intrinsic atomic orbitals.", "the_site_in_the_clean_stack_in_HSE06": {"atoms": [{"atom": "N183", "bonds_angstrom": ["B 1.441", "B 1.441", "B 1.441"], "bond_angles_degrees": [120.0, 120.0, 120.0], "iao_charge": -0.46}], "distances_between_its_neighbours_angstrom": [2.5, 2.5, 2.5]}, "band_edges_eV": {"HSE06": {"monolayer MoS₂": {"valence": 0.0, "conduction": 2.12}, "h-BN": {"valence": -0.4, "conduction": 5.12}}, "HISS": {"monolayer MoS₂": {"valence": 0.0, "conduction": 2.14}, "h-BN": {"valence": -0.66, "conduction": 5.58}}, "TASK": {"monolayer MoS₂": {"valence": 0.0, "conduction": 1.76}, "h-BN": {"valence": -0.23, "conduction": 5.65}}, "r²SCAN": {"monolayer MoS₂": {"valence": 0.0, "conduction": 1.73}, "h-BN": {"valence": -0.11, "conduction": 4.62}}, "G₀W₀ from HSE06, in the bulk crystal, on HSE06's scale, with no like correction to the defect's levels": {"known_error": "G₀W₀'s edges aren't shown to be better than the hybrids'.", "h-BN": {"valence": -1.41, "conduction": 5.32}}}, "lowest held charges as the Fermi level rises through the gap of monolayer MoS₂": {"HSE06": ["+1"], "HISS": ["+1"], "TASK": ["+1"], "r²SCAN": ["+1"]}, "charge_states": [{"charge": "+1", "formation_energy_eV": {"HSE06": 5.42, "HISS": 5.47, "r²SCAN": 5.44}, "in_HSE06": {"net_spin_moment_mu_B": 0, "atoms": [{"atom": "B180", "bonds_angstrom": {"N186": 1.411, "N327": 1.414}, "bond_angles_degrees": [121.2], "iao_charge": 0.39, "iao_charge_in_the_clean_stack": 0.46}, {"atom": "B174", "bonds_angstrom": {"N177": 1.413, "N135": 1.413}, "bond_angles_degrees": [121.2], "iao_charge": 0.39, "iao_charge_in_the_clean_stack": 0.46}, {"atom": "B228", "bonds_angstrom": {"N237": 1.411, "N231": 1.412}, "bond_angles_degrees": [121.1], "iao_charge": 0.39, "iao_charge_in_the_clean_stack": 0.46}], "distances_across_the_defect_angstrom": {"B180–B174": 2.47, "B174–B228": 2.47, "B180–B228": 2.48}, "largest_move_of_a_host_atom_angstrom": {"within 5 Å": 0.13, "beyond": 1.28}, "included_correction_for_periodic_images_eV": 0.21, "near_atoms_angstrom": {"B174": [-0.52, -1.14, 0.0], "B228": [1.1, 0.73, 0.0], "B180": [-1.33, 1.2, 0.0], "N177": [0.56, -2.05, 0.0], "N231": [2.16, -0.21, 0.0], "N135": [-1.86, -1.59, 0.0], "N237": [1.36, 2.12, 0.0], "B222": [1.93, -1.63, 0.0], "N327": [-2.66, 0.72, 0.0], "N186": [-1.05, 2.58, 0.0], "B320": [-2.98, -0.68, 0.0], "B234": [0.3, 3.09, 0.0], "B181": [-0.25, 0.26, 3.26], "B178": [-0.25, 0.26, -3.26], "B168": [0.29, -3.5, 0.0], "N176": [-0.52, -1.16, 3.28], "N173": [-0.52, -1.16, -3.28]}}, "higher_forms_without_the_electronic_search": {"r²SCAN": [{"eV_higher": 0.67, "net_spin_moment_mu_B": 0, "new_bonds_angstrom": {"N179–B180": 1.71}}]}}], "to_add_to_HSE06's_formation_energies_eV": {"with N from h-BN that is in equilibrium with the element B": -2.71}, "charges_tried_and_not_held": {"HSE06": {"0": "an electron lay in the stack's own empty states, wholly or in part"}, "r²SCAN": {"0": "an electron lay in the stack's own empty states, wholly or in part"}}, "agreement_of_the_functionals": {"formation_energies_of_one_sign": "1 of 1"}, "run_times": ["r²SCAN relaxation in our DFT code (330 atoms): 127 s on 16 vCPUs (AMD EPYC).", "search of the defect's forms with the learned potential PET-MAD, 2 runs (329 atoms): 584 to 860 s each on 16 vCPUs (AMD EPYC).", "r²SCAN single point with a search for lower states in our DFT code (330 atoms): 428 s on 16 vCPUs (AMD EPYC).", "r²SCAN rough single points on the proposed forms in our DFT code, 3 runs (329 atoms): 50 to 360 s each on 16 vCPUs (Intel Xeon).", "r²SCAN relaxation in our DFT code, 6 runs (329 to 330 atoms): 17 to 64 s each on one H100.", "relaxations with a learned potential, and not DFT, 2 runs (329 atoms): 11 to 16 s each on one shared H100.", "r²SCAN single point with a search for lower states in our DFT code (329 atoms): 29 s on one H100.", "HSE06 relaxation in our DFT code (330 atoms): 251 s on 32 vCPUs (AMD EPYC).", "HSE06 single point with a search for lower states in our DFT code (330 atoms): 51 s on one H200.", "HSE06 relaxation in our DFT code, 4 runs (329 to 660 atoms): 26 to 124 s each on one H100.", "HSE06 single point with a search for lower states in our DFT code (329 atoms): 58 s on one H100.", "HISS single point with a search for lower states in our DFT code, 2 runs (329 to 330 atoms): 85 to 115 s each on one H100.", "TASK single point with a search for lower states in our DFT code (329 atoms): 28 s on one H100.", "TASK single point with a search for lower states in our DFT code (330 atoms): 437 s on 16 vCPUs (AMD EPYC)."]}